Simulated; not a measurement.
{"formula": "C8H4F6N4Zn", "space_group": "P6_4", "property": "electric field gradients and quadrupole couplings", "method": {"name": "r²SCAN+rVV10", "program": "dft", "known_error": "In our tests on 74 crystals, 83 quadrupole couplings of various elements lay typically 10% from the measured ones, and within 25% four times in five, though small ones can be far off."}, "notes": ["The gradients are for atoms at rest. Vzz is the tensor's principal value of largest size. A coupling is the size of eQVzz/h, for the isotope's tabulated quadrupole moment Q (Stone, IAEA, INDC(NDS)-0833, 2021). A site's number counts its element's sites in the structure's order.", "Our tests had no ²H, and no ¹⁴N in a molecule. Where water or a CH₃, NH₃ or NH₄ group turns, a measured coupling is an average, and can be far smaller.", "The remaining notes are on the crystal's structure and ground state.", "The gap in r²SCAN+rVV10 is typically 20 to 30% too narrow, by our tests."], "caution": "Some of these results are doubtful; see the notes after them.", "values": {"sites": {"Zn": {"Vzz_1e21_V_per_m2": 4.89, "asymmetry": 0.58, "isotope": "67Zn", "quadrupole_coupling_size_MHz": 14.4, "highest_NQR_line_MHz": 4.09}, "C1": {"Vzz_1e21_V_per_m2": -2.11, "asymmetry": 0.12}, "C2": {"Vzz_1e21_V_per_m2": -2.01, "asymmetry": 0.11}, "C3": {"Vzz_1e21_V_per_m2": 0.56, "asymmetry": 0.81}, "C4": {"Vzz_1e21_V_per_m2": -3.77, "asymmetry": 0.07}, "N1": {"Vzz_1e21_V_per_m2": -4.23, "asymmetry": 0.81, "Vzz_axis": "at 53° to its shortest bond (to C)", "isotope": "14N", "quadrupole_coupling_size_MHz": 2.09, "highest_NQR_line_MHz": 1.99}, "N2": {"Vzz_1e21_V_per_m2": -4.16, "asymmetry": 0.81, "Vzz_axis": "at 54° to its shortest bond (to C)", "isotope": "14N", "quadrupole_coupling_size_MHz": 2.06, "highest_NQR_line_MHz": 1.96}, "H1": {"Vzz_1e21_V_per_m2": 3.0, "asymmetry": 0.1, "isotope": "2H", "quadrupole_coupling_size_MHz": 0.207, "highest_NQR_line_MHz": 0.16}, "H2": {"Vzz_1e21_V_per_m2": 2.96, "asymmetry": 0.09, "isotope": "2H", "quadrupole_coupling_size_MHz": 0.205, "highest_NQR_line_MHz": 0.158}, "F1": {"Vzz_1e21_V_per_m2": 27.6, "asymmetry": 0.04}, "F2": {"Vzz_1e21_V_per_m2": 27.3, "asymmetry": 0.04}, "F3": {"Vzz_1e21_V_per_m2": 27.4, "asymmetry": 0.04}}}, "structure": {"cell": {"a": 8.375, "c": 13.057}, "sites": [["Zn", "3b", 0.5, 0.5, 0.0009], ["C", "6c", 0.0375, 0.2491, 0.8147], ["C", "6c", 0.1115, 0.8583, 0.5633], ["C", "6c", 0.2413, 0.7226, 0.4908], ["C", "6c", 0.2903, 0.579, 0.465], ["N", "6c", 0.125, 0.4187, 0.7683], ["N", "6c", 0.1314, 0.7063, 0.5691], ["H", "6c", 0.0262, 0.8796, 0.6169], ["H", "6c", 0.0933, 0.8611, 0.7882], ["F", "6c", 0.17, 0.4513, 0.399], ["F", "6c", 0.1958, 0.5427, 0.0872], ["F", "6c", 0.1945, 0.7065, 0.2158]], "relaxed_in": "r²SCAN+rVV10", "starting_structure": "a measured one from the Crystallography Open Database"}, "ground_state": {"method": "r²SCAN+rVV10", "program": "dft", "energy_above_hull_meV_per_atom": 264, "magnetic_order": "none"}, "notes_on_the_results": {"notes": ["By Löwdin's projections, N1's p orbital along the axis of Vzz holds 1.55 electrons, and the two across it 1.25 each on average; N2's p orbital along the axis of Vzz holds 1.55 electrons, and the two across it 1.25 each on average. These counts move charge from anions to cations, so they compare only between sites with like neighbours, and to about 0.03 electron. In our tests such counts followed large changes of a gradient, but not always those of about 10%.", "Where the asymmetry is near 1, Vzz's sign and axis say little.", "The remaining notes are on the crystal's structure and ground state.", "Its volume ends 8% smaller than in the measured structure from which it began."]}, "run_times": {"this_property": ["r²SCAN+rVV10 single point with electric field gradients (69 atoms, 75 k-points): 33 s on 16 vCPUs (AMD EPYC).", "r²SCAN+rVV10 single point (69 atoms, 75 k-points): 29 s on 16 vCPUs (AMD EPYC).", "Together these used 17 vCPU-minutes."]}}